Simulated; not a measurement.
{"material": "amorphous SiO₂/largely crystalline HfO₂ with an oxide layer of 75% B and 25% P", "family": "dipole layers between amorphous silica and largely crystalline hafnia", "design": {"dopant": "P", "codopant": "B", "share": 75}, "added_cations_1e14_per_cm2": {"B": 5.44, "P": 1.81}, "method": "Learned potentials made this structure. NEP89 quenched the two films, and PET-MAD relaxed them, and then, with every mass set to 25 u, melted the middle of the stack at 5000 K, held it at 3200 K for 4.5 ps, cooled it to 1400 K in 9 ps and then to 100 K, and relaxed it. r²SCAN at 500 eV (PAW, Γ point, dipole correction) then relaxed it for up to 12 steps, towards 0.12 eV/Å. Atoms tagged 0 stayed where the potentials put them, and those tagged 2 moved as one body. The undoped stacks' and crystalline oxides' values were calculated beforehand in the DFT code, with the same PAW files. A threshold shift is the vacuum step of a blank, which is the same stack with a layer of HfO₂, less this stack's. In trials with P alone, no chain of bonds joined the silica to the hafnia in 3 of 16 cells. The shift of such a cell is that of two separate faces with the oxide between them, and not of a bonded gate stack.", "check_against_measurements": "This method missed its check: for six elements, differences between mean shifts were 0.32 V off, where 0.25 was allowed and predicting no change gives 0.44. That supports a large change's direction, and not its size. The other quantities are unchecked. No measured shift was compared for B. No measured shift was compared for P.", "limits": "There is no silicon channel, gate metal or fixed charge, and the layer was put at the interface by hand. The potentials have no explicit long-range electrostatics. PET-MAD's energies favour large dipoles more than r²SCAN's do, so it probably exaggerates differences between layers. The slab's free faces can set its gap. The melt's height is fixed by an assumed volume for each oxide, which the added thickness mostly repeats.", "note": "This is one small glass. Its step scatters from glass to glass by 0.6 to 1.2 V, depending on the layer, so only the mean of many is a prediction. A state's shares are as the DFT code divides it among the atoms, and another division would give other shares.", "zero_of_the_shifts": "The blank only adds HfO₂ to HfO₂, which should shift nothing, yet its vacuum step lies 0.26 ± 0.05 V from that of the stack with no layer, for an unknown cause. So the zero of these shifts is unsure by about that much, and those from the blank were mostly more negative than the measured ones.", "threshold_shift_of_all_cells_V": {"mean": -0.31, "standard_error": 0.099, "cells": 124, "mean_from_the_stack_with_no_layer": -0.061}, "r2SCAN": {"vacuum_step_hafnia_less_silica_eV": -0.884, "slab_gap_eV": 4.187, "highest_filled_state_shares": {"Si": 0.01, "O": 0.95, "Hf": 0.03, "B": 0.02, "P": 0.0}, "lowest_empty_state_shares": {"Si": 0.0, "O": 0.39, "Hf": 0.61, "B": 0.0, "P": 0.0}, "threshold_shift_V": -0.899, "largest_force_left_eV_per_angstrom": 0.062, "dopants": {"B": {"effective_coordination_number": 2.9, "oxygen_bond_angstrom": 1.373, "share_of_its_oxygens_on_Si": 0.28, "share_of_its_oxygens_on_Hf": 0.72}, "P": {"effective_coordination_number": 3.96, "oxygen_bond_angstrom": 1.537, "share_of_its_oxygens_on_Si": 0.38, "share_of_its_oxygens_on_Hf": 0.5}}, "Si_O_Si_bridges": 43, "oxygens_on_one_Si": 10, "O_O_bonds": 0}, "structure_from_the_learned_potentials": {"cell_angstrom": [10.5, 10.5, 29.0], "elements": "Si Si Si O O Si O Si O O O O O Si O Si O Si O O O Si O O Si O O O O O Si Si Si O Si Si O Si O O O O Si O Si O O O O O Si Si O O O Si Si O O O Si O O Si O O O O O O O O O O Hf O Hf Hf Hf O O Hf O O O O O O Hf Hf O Hf Hf O O Hf Hf O O Hf Hf Hf O O O Hf O Hf O Hf Hf O O O O O Hf O O Hf O O O O O O O O O O Hf O O O O O Hf O O Hf O O O Hf B O O O O O O O O O O B P B P B O O B B O O", "tags": "0111111110000101010111011111001000110011111001111100000000010000100101112111222211211221122121221212212121112212111211221111212112112221212222211111111111111111111111", "positions_angstrom": [[6.223, 4.49, 6.535], [6.384, 4.608, 9.606], [8.388, 2.529, 10.676], [3.948, 2.821, 11.897], [6.73, 9.79, 14.61], [1.31, 5.503, 10.791], [0.994, 4.909, 9.341], [10.199, 7.158, 14.445], [10.238, 3.609, 14.073], [4.187, 0.811, 5.885], [7.568, 8.087, 5.986], [6.368, 3.982, 8.063], [7.666, 4.291, 5.787], [5.405, 8.843, 14.849], [9.73, 7.758, 7.468], [4.59, 1.35, 11.965], [4.166, 2.169, 8.079], [7.683, 1.012, 12.952], [9.373, 4.705, 7.722], [9.256, 6.537, 17.559], [3.508, 0.448, 12.734], [3.241, 9.351, 12.771], [4.89, 8.663, 6.34], [2.093, 8.902, 13.814], [9.14, 8.825, 11.963], [6.944, 6.095, 9.944], [9.47, 8.025, 13.329], [8.554, 2.201, 12.254], [3.679, 10.112, 8.178], [10.27, 10.38, 7.195], [7.245, 10.338, 9.398], [9.988, 9.17, 8.209], [6.169, 7.696, 6.795], [6.127, 0.39, 8.36], [7.13, 7.718, 9.907], [4.074, 4.404, 11.656], [9.416, 6.224, 5.438], [9.2, 7.764, 5.933], [9.68, 3.137, 9.944], [2.809, 5.303, 11.242], [4.65, 8.775, 13.374], [0.01, 9.384, 11.275], [1.234, 8.654, 10.477], [8.571, 9.499, 8.886], [10.389, 3.931, 8.734], [8.451, 7.767, 10.921], [7.921, 1.136, 10.038], [7.223, 3.598, 10.519], [0.956, 7.061, 10.713], [8.254, 10.103, 12.397], [9.216, 4.729, 6.092], [3.746, 9.859, 6.558], [6.428, 7.874, 8.419], [5.076, 3.48, 5.93], [2.205, 9.547, 6.018], [0.645, 10.102, 5.862], [0.906, 2.618, 6.192], [0.977, 9.071, 8.829], [0.717, 1.18, 5.39], [4.949, 4.624, 10.33], [3.995, 2.358, 6.459], [5.842, 6.102, 6.497], [2.51, 2.918, 6.066], [4.596, 0.791, 8.841], [4.614, 0.862, 10.422], [0.59, 2.769, 7.812], [10.373, 3.712, 5.516], [2.654, 8.984, 11.238], [10.183, 8.895, 5.167], [6.548, 9.219, 10.387], [6.098, 1.269, 12.608], [4.394, 4.914, 13.188], [9.679, 4.688, 22.011], [0.068, 4.58, 16.512], [4.386, 9.678, 18.109], [9.544, 4.657, 19.239], [0.93, 0.553, 22.304], [6.179, 8.461, 23.401], [2.675, 3.215, 23.403], [6.179, 9.935, 22.012], [4.303, 0.75, 20.115], [8.659, 10.228, 18.436], [6.178, 1.963, 21.818], [2.551, 5.21, 18.582], [6.073, 6.863, 18.252], [4.427, 1.918, 23.776], [0.929, 1.923, 23.776], [4.728, 3.226, 19.243], [6.084, 1.621, 19.532], [9.679, 3.217, 23.404], [2.68, 9.938, 22.018], [9.442, 2.806, 19.728], [6.176, 3.214, 23.403], [2.411, 10.204, 18.51], [0.929, 7.171, 23.777], [9.682, 8.466, 23.405], [4.358, 3.018, 17.101], [2.679, 1.965, 21.818], [8.091, 1.176, 14.589], [4.429, 0.551, 22.303], [4.426, 5.8, 22.297], [6.052, 4.9, 19.213], [6.182, 7.212, 21.814], [5.456, 4.714, 17.295], [7.925, 1.918, 23.774], [9.61, 6.639, 19.554], [4.642, 9.499, 16.127], [6.453, 7.977, 19.803], [7.93, 7.168, 23.77], [0.928, 5.805, 22.3], [4.558, 6.46, 16.47], [0.925, 4.365, 23.83], [7.341, 3.296, 19.571], [0.053, 9.894, 18.083], [2.491, 2.342, 17.707], [4.427, 4.36, 23.824], [9.702, 2.74, 16.042], [0.794, 0.898, 20.24], [9.685, 1.968, 21.82], [2.68, 8.464, 23.403], [1.191, 8.217, 19.264], [2.202, 4.128, 13.803], [7.682, 6.112, 20.189], [8.078, 0.898, 20.057], [7.927, 4.361, 23.826], [3.332, 2.009, 15.611], [9.681, 9.938, 22.016], [6.375, 9.872, 18.837], [9.342, 1.967, 17.898], [6.178, 4.685, 22.011], [2.934, 7.081, 19.573], [3.57, 7.699, 17.756], [4.43, 7.166, 23.77], [2.678, 7.215, 21.816], [9.69, 7.217, 21.817], [4.566, 5.86, 20.232], [7.928, 5.8, 22.299], [1.05, 5.85, 20.181], [2.676, 4.688, 22.015], [7.929, 0.55, 22.303], [4.431, 9.608, 23.828], [7.927, 9.61, 23.829], [0.931, 9.614, 23.833], [2.439, 1.683, 19.671], [7.604, 0.044, 15.33], [8.073, 10.304, 16.545], [1.257, 3.454, 19.762], [9.076, 6.267, 15.202], [0.654, 6.015, 13.748], [0.921, 1.844, 15.951], [8.214, 4.308, 16.474], [3.853, 4.656, 15.496], [8.489, 8.451, 19.412], [0.743, 7.896, 15.407], [4.449, 8.52, 19.879], [2.053, 7.987, 14.868], [0.748, 4.506, 13.44], [3.508, 4.607, 14.196], [9.26, 5.424, 16.52], [2.208, 1.981, 16.338], [3.044, 7.193, 15.235], [5.405, 1.396, 17.591], [1.199, 9.444, 18.628], [1.615, 4.733, 19.425], [5.831, 7.341, 15.286], [0.508, 4.537, 11.891]]}, "structure_after_r2SCAN": {"cell_angstrom": [10.5, 10.5, 29.0], "elements": "Si Si Si O O Si O Si O O O O O Si O Si O Si O O O Si O O Si O O O O O Si Si Si O Si Si O Si O O O O Si O Si O O O O O Si Si O O O Si Si O O O Si O O Si O O O O O O O O O O Hf O Hf Hf Hf O O Hf O O O O O O Hf Hf O Hf Hf O O Hf Hf O O Hf Hf Hf O O O Hf O Hf O Hf Hf O O O O O Hf O O Hf O O O O O O O O O O Hf O O O O O Hf O O Hf O O O Hf B O O O O O O O O O O B P B P B O O B B O O", "tags": "0111111110000101010111011111001000110011111001111100000000010000100101112111222211211221122121221212212121112212111211221111212112112221212222211111111111111111111111", "positions_angstrom": [[6.223, 4.49, 6.535], [6.383, 4.646, 9.595], [8.351, 2.548, 10.655], [3.911, 2.913, 11.74], [6.475, 9.89, 14.455], [1.225, 5.589, 10.747], [0.952, 4.972, 9.299], [10.089, 7.24, 14.407], [10.022, 3.741, 13.983], [4.187, 0.811, 5.885], [7.568, 8.087, 5.986], [6.368, 3.982, 8.063], [7.666, 4.291, 5.787], [5.187, 8.896, 14.744], [9.73, 7.758, 7.468], [4.509, 1.437, 11.911], [4.166, 2.169, 8.079], [7.572, 1.08, 12.905], [9.373, 4.705, 7.722], [8.747, 6.634, 17.384], [3.404, 0.591, 12.71], [3.088, 9.5, 12.733], [4.89, 8.663, 6.34], [1.912, 9.126, 13.779], [9.083, 8.924, 11.937], [7.068, 6.088, 9.884], [9.439, 8.155, 13.293], [8.491, 2.242, 12.237], [3.679, 10.112, 8.178], [10.27, 10.38, 7.195], [7.244, 10.34, 9.395], [9.988, 9.17, 8.209], [6.169, 7.696, 6.795], [6.127, 0.39, 8.36], [7.146, 7.725, 9.894], [4.011, 4.506, 11.595], [9.416, 6.224, 5.438], [9.2, 7.764, 5.933], [9.647, 3.155, 9.933], [2.728, 5.362, 11.159], [4.467, 8.831, 13.263], [-0.069, 9.494, 11.215], [1.164, 8.727, 10.47], [8.571, 9.499, 8.886], [10.389, 3.931, 8.734], [8.436, 7.813, 10.928], [7.924, 1.142, 10.018], [7.143, 3.572, 10.5], [0.878, 7.144, 10.719], [8.163, 10.174, 12.38], [9.216, 4.729, 6.092], [3.746, 9.859, 6.558], [6.428, 7.874, 8.419], [5.076, 3.48, 5.93], [2.205, 9.547, 6.018], [0.645, 10.102, 5.862], [0.906, 2.618, 6.192], [0.977, 9.071, 8.829], [0.717, 1.18, 5.39], [4.96, 4.821, 10.336], [3.995, 2.358, 6.459], [5.842, 6.102, 6.497], [2.51, 2.918, 6.066], [4.596, 0.791, 8.841], [4.571, 0.845, 10.414], [0.59, 2.769, 7.812], [10.373, 3.712, 5.516], [2.563, 9.097, 11.21], [10.183, 8.895, 5.167], [6.537, 9.221, 10.369], [6.009, 1.377, 12.55], [4.225, 4.968, 13.159], [9.095, 4.831, 21.854], [-0.354, 4.64, 16.486], [3.874, 9.791, 17.932], [8.951, 4.783, 19.085], [0.346, 0.696, 22.147], [5.595, 8.604, 23.244], [2.091, 3.358, 23.246], [5.595, 10.078, 21.855], [3.728, 0.886, 19.977], [8.184, 10.34, 18.363], [5.595, 2.106, 21.662], [2.028, 5.285, 18.463], [5.549, 7.018, 18.116], [3.843, 2.061, 23.619], [0.345, 2.066, 23.619], [4.194, 3.359, 19.137], [5.527, 1.729, 19.401], [9.095, 3.36, 23.247], [2.096, 10.081, 21.861], [8.902, 2.932, 19.595], [5.592, 3.356, 23.246], [1.888, 10.336, 18.292], [0.345, 7.314, 23.62], [9.098, 8.608, 23.248], [3.837, 3.18, 17.006], [2.095, 2.108, 21.661], [7.865, 1.266, 14.566], [3.845, 0.694, 22.146], [3.843, 5.942, 22.14], [5.529, 5.005, 19.142], [5.598, 7.354, 21.657], [5.076, 4.798, 17.21], [7.341, 2.061, 23.618], [9.04, 6.739, 19.388], [4.367, 9.544, 15.988], [5.884, 8.124, 19.678], [7.346, 7.311, 23.613], [0.344, 5.947, 22.144], [4.272, 6.598, 16.368], [0.341, 4.508, 23.673], [6.8, 3.398, 19.461], [-0.464, 9.994, 17.865], [1.957, 2.483, 17.582], [3.844, 4.502, 23.668], [9.257, 2.804, 15.91], [0.207, 1.013, 20.06], [9.101, 2.11, 21.663], [2.096, 8.606, 23.246], [0.69, 8.359, 19.077], [2.015, 4.153, 13.628], [7.11, 6.242, 20.049], [7.541, 1.024, 19.928], [7.343, 4.504, 23.669], [2.853, 2.129, 15.509], [9.097, 10.081, 21.86], [5.818, 10.02, 18.74], [8.843, 2.104, 17.757], [5.594, 4.828, 21.854], [2.388, 7.195, 19.376], [3.074, 7.797, 17.568], [3.846, 7.309, 23.613], [2.094, 7.358, 21.66], [9.106, 7.36, 21.66], [4.015, 6.013, 20.079], [7.344, 5.943, 22.142], [0.478, 5.974, 20.004], [2.092, 4.83, 21.858], [7.345, 0.692, 22.146], [3.847, 9.751, 23.671], [7.344, 9.753, 23.672], [0.347, 9.756, 23.676], [1.868, 1.796, 19.514], [7.264, 0.144, 15.256], [7.543, 10.42, 16.518], [0.661, 3.572, 19.617], [8.887, 6.374, 15.041], [0.554, 6.096, 13.73], [0.443, 1.87, 15.831], [7.801, 4.437, 16.158], [3.492, 4.776, 15.42], [7.939, 8.562, 19.276], [0.612, 8.002, 15.369], [3.884, 8.657, 19.7], [1.887, 8.142, 14.766], [0.562, 4.598, 13.36], [3.263, 4.677, 14.1], [8.871, 5.511, 16.356], [1.721, 2.078, 16.218], [2.885, 7.31, 15.014], [4.841, 1.525, 17.466], [0.69, 9.566, 18.413], [1.053, 4.844, 19.281], [5.634, 7.413, 15.207], [0.339, 4.68, 11.812]]}, "run_times": ["melt and quench of 2 cells with the learned potential PET-MAD, 64 runs (166 atoms): 1,981 to 5,864 s each on 4 vCPUs (AMD EPYC, Intel Xeon).", "r²SCAN relaxation, 127 runs (166 atoms): 99 to 917 s each on 16 vCPUs (AMD EPYC, Intel Xeon).", "HSE06 single point, 4 runs (166 atoms): 399 to 1,049 s each on 16 vCPUs (AMD EPYC, Intel Xeon)."]}